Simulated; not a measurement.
{"formula": "K2Pd3PtSe6", "space_group": "R-3m", "property": "electric field gradients and quadrupole couplings", "method": {"name": "r²SCAN+rVV10", "program": "dft", "known_error": "In our tests on 74 crystals, 83 quadrupole couplings of various elements lay typically 10% from the measured ones, and within 25% four times in five, though small ones can be far off."}, "notes": ["The gradients are for atoms at rest. Vzz is the tensor's principal value of largest size. A coupling is the size of eQVzz/h, for the isotope's tabulated quadrupole moment Q (Stone, IAEA, INDC(NDS)-0833, 2021).", "Spin–orbit coupling is left out, which can move the gradients at and beside Pt. In our tests it moved some heavy elements' by next to nothing, and Bi's in Bi₂Se₃ by over half.", "The remaining notes are on the crystal's structure and ground state.", "The gap in r²SCAN+rVV10 is typically 20 to 30% too narrow, by our tests.", "With spin–orbit coupling a gap in r²SCAN+rVV10 is usually too narrow, so it needn't be nearer the real one than the gap without."], "caution": "Some of these results are doubtful; see the notes after them.", "values": {"sites": {"K": {"Vzz_1e21_V_per_m2": -1.22, "asymmetry": 0.0, "Vzz_axis": "along c", "isotope": "39K", "quadrupole_coupling_size_MHz": 1.78, "highest_NQR_line_MHz": 0.892}, "Pd": {"Vzz_1e21_V_per_m2": null}, "Pt": {"Vzz_1e21_V_per_m2": null}, "Se": {"Vzz_1e21_V_per_m2": -8.48, "asymmetry": 0.73}}}, "structure": {"cell": {"a": 7.302, "c": 19.274}, "sites": [["K", "6c", 0, 0, 0.2997], ["Pd", "9d", 0.5, 0, 0.5], ["Pt", "3b", 0, 0, 0.5], ["Se", "18h", 0.1633, 0.8367, 0.0993]], "relaxed_in": "r²SCAN+rVV10", "starting_structure": "a calculated one from the Open Quantum Materials Database"}, "ground_state": {"method": "r²SCAN+rVV10", "program": "dft", "energy_above_hull_meV_per_atom": 0, "magnetic_order": "none"}, "notes_on_the_results": {"notes": ["In 10²¹ V/m², Vzz comes out as +1.37 (asymmetry 0.63) at Pd and +6.68 (asymmetry 0.00) at Pt. That isn't given as a value, since it's what is left of large parts that cancel, on which our codes have disagreed."]}, "run_times": {"this_property": ["r²SCAN+rVV10 single point with electric field gradients (12 atoms, 5×5×5 k-mesh): 17 s on 4 vCPUs (AMD EPYC)."]}}